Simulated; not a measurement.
{"reaction": "AlMe3(thf) → AlMe3 + THF", "what": "Loss of thf from trimethyl(tetrahydrofuran)aluminium as a neutral molecule, in the gas", "ligands": {"Me": "methyl", "thf": "tetrahydrofuran"}, "about": "Each species is calculated as one uncharged molecule in vacuum, in its lowest form found, whatever its form in a real solid, liquid or vapour. Molecules are chosen to fill series, and some have never been made.", "series": ["Loss of thf from MMe3(thf) as a neutral molecule, in the gas", "Loss of L from AlMe3L as a neutral molecule, in the gas", "Loss of thf from Al(thf)Z3 as a neutral molecule, in the gas"], "method": {"program": "The DFT code, in Gaussian basis sets, with all electrons and scalar relativity (X2C).", "structures": "Shapes, conformers and spins were searched with the learned potential OrbMol-v2. The lowest few of each spin were then relaxed in PBE0-D3(BJ), which also gave the harmonic vibrations. That used x2c-TZVPPall on C and H, and the energies' basis on other atoms.", "energies": "Single points on those structures, each with a search for lower electronic states, in x2c-TZVPPall (quadruple zeta from K on) with added diffuse functions, and with no counterpoise correction. Open shells are unrestricted, and so is a singlet where that lowers it. Each species has the spin that is lowest in ωB97M-V, which is the main method. ωB97M(2) is a double hybrid.", "CCSD(T)": "On restricted Hartree–Fock orbitals, in x2c-TZVPPall, plus MP2's change on going to x2c-QZVPPall with added diffuse functions. Hf to Hg instead have cc-pwCVTZ-PP and cc-pwCVQZ-PP, with core potentials. The valence is correlated, with any shells just under it, and the rest is frozen. It isn't extrapolated to a complete basis.", "thermal_terms": "An ideal gas at 1 bar, of rigid rotors with PBE0-D3(BJ)'s unscaled harmonic vibrations. The entropy of modes under about 100 cm⁻¹ is damped by Grimme's formula. Only one conformer counts, so entropies and free energies of floppy molecules are rough. All the methods share these terms, and the spin–orbit shift.", "charges_and_bond_orders": "Intrinsic charges and spin populations come from the DFT code's own form of intrinsic atomic orbitals, and bond orders are Wiberg–Mayer indices in similar orbitals.", "spin_orbit_coupling": "Only degenerate radicals' first-order lowering is counted, from their PBE0 orbitals, or for a free atom from the DFT code's built-in PBE atom."}, "check_against_measurements": "On 25 measured binding enthalpies of neutral ligands (mostly CO on transition metals, and amines and ethers on group 13), ωB97M-V is off by a mean of 13 kJ/mol (12%), and misses the marks that were set beforehand. Its changes between like molecules are 52% off, and 23 of the 27 clear ones have the right sign. The other methods' mean errors are PBE0-D3(BJ) 14% (a miss), r²SCAN-D4 17% (a miss), ωB97M(2) 27% (a miss), CCSD(T) 9.9% on 18. CCSD(T)'s leaves out 2 cases with a free Cu atom or opposed spins, withheld by a rule made after this check showed that such values can be far off.", "check_of_the_search": "Of 139 random reactions that were searched again, with 2.5 times the effort and other random starts, 0 of 263 species and 2 of 32 saddles came out over 4 kJ/mol lower. The largest fall in a barrier was 41 kJ/mol (13%). The reaction enthalpies moved by a mean of 0.1 kJ/mol (0.04%). That leaves out 1 whose repeat hadn't ended.", "products_less_reactants": {"enthalpy_at_298_K_kJ_per_mol": {"ωB97M-V": 95.4, "PBE0-D3(BJ)": 90.2, "r²SCAN-D4": 95.3, "ωB97M(2)": 94.2, "CCSD(T)": 97.8}, "agreement": "The 5 values agree on its sign. They span 8 kJ/mol, or 8% of ωB97M-V's.", "its_parts_kJ_per_mol": {"ωB97M-V electronic energy": 102.5, "spin–orbit shift": 0.0, "PBE0-D3(BJ) zero-point energy": -8.3, "heating to 298 K": 1.2}, "PBE0-D3(BJ)_entropy_at_298_K_J_per_mol_K": 169, "ωB97M-V_Gibbs_energy_at_1_bar_kJ_per_mol": {"298 K": 45, "500 K": 11, "700 K": -21}, "D3(BJ)_dispersion's_part_of_PBE0's_value_kJ_per_mol": 18.7}, "the_broken_bond_in_PBE0-D3(BJ)": {"ligand": "thf", "distances_Å": {"Al–O": 1.991}, "bond_order": 0.34, "relaxed_force_constant_N_per_m": 94, "ligand's_intrinsic_charge_e": 0.22, "ligand's_Bader_charge_e": 0.0, "electronic_energy_to_part_the_unrelaxed_fragments_kJ_per_mol": 119, "their_relaxation_afterwards_kJ_per_mol": {"the rest": -19, "the ligand": -3}}, "ceilings_on_the_rate": {"method": "A rough ceiling, as no path was searched: the equilibrium constant, times the rate at which the two products would rejoin if every collision of hard spheres 5 Å across did so, and at most kT/h. A barrier to rejoining, a change of spin or the need to line up makes the real rate lower, perhaps by powers of ten. It's the forward rate alone, in the high-pressure limit, so a small molecule at a reactor's pressure can be far slower, and a surface far faster. The rates aren't checked against measurements, and an error of 10 kJ/mol changes one 8-fold at 300 °C. The methods share their entropies, whose error can be tenfold too, and isn't in the spread.", "200 °C": {"log10_of_the_rate_per_s": {"ωB97M-V": 8.1, "PBE0-D3(BJ)": 8.6, "r²SCAN-D4": 8.1, "ωB97M(2)": 8.2, "CCSD(T)": 7.8}, "spread_across_methods_in_powers_of_ten": 0.8, "in_ωB97M-V": {"set_by": "the products' parting", "ΔH_kJ_per_mol": 93, "log10_of_the_prefactor_of_exp(−ΔH/RT)_per_s": 18.3}}, "300 °C": {"log10_of_the_rate_per_s": {"ωB97M-V": 9.8, "PBE0-D3(BJ)": 10.3, "r²SCAN-D4": 9.8, "ωB97M(2)": 9.9, "CCSD(T)": 9.6}, "spread_across_methods_in_powers_of_ten": 0.7, "in_ωB97M-V": {"set_by": "the products' parting", "ΔH_kJ_per_mol": 91, "log10_of_the_prefactor_of_exp(−ΔH/RT)_per_s": 18.1}}, "400 °C": {"log10_of_the_rate_per_s": {"ωB97M-V": 11.0, "PBE0-D3(BJ)": 11.4, "r²SCAN-D4": 11.0, "ωB97M(2)": 11.1, "CCSD(T)": 10.8}, "spread_across_methods_in_powers_of_ten": 0.6, "in_ωB97M-V": {"set_by": "the products' parting", "ΔH_kJ_per_mol": 90, "log10_of_the_prefactor_of_exp(−ΔH/RT)_per_s": 18.0}}}, "species": [{"species": "AlMe3(thf)", "name": "trimethyl(tetrahydrofuran)aluminium", "formula": "C7H17AlO", "spin": "singlet", "starts_relaxed": {"by the learned potential": 40, "by DFT, until clearly higher": 3}, "in_PBE0-D3(BJ)": {"bonds_to_the_centre": [{"ligand": "Me", "count": 3, "distances_Å": {"Al–C": 1.984}, "bond_order": 0.77, "relaxed_force_constant_N_per_m": 204, "ligand's_intrinsic_charge_e": -0.44}, {"ligand": "thf", "count": 1, "distances_Å": {"Al–O": 1.991}, "bond_order": 0.34, "relaxed_force_constant_N_per_m": 94, "ligand's_intrinsic_charge_e": 0.22}], "angles_degrees": {"C–Al–C": [117, 118], "C–Al–O": [100, 101]}, "centre's_charge_e": {"intrinsic": 1.09, "Bader": 2.36}, "dipole_moment_D": 5.49, "highest_filled_level_eV": -6.66, "orbital_gap_eV": 6.2, "zero_point_energy_kJ_per_mol": 592.8, "entropy_at_298_K_J_per_mol_K": 484, "strongest_harmonic_infrared_bands_[cm⁻¹,km/mol]": [[704, 195], [731, 240], [1079, 88], [1213, 114], [3094, 143]], "atoms_Å": "Al 0.000 0.000 0.000; C 1.049 -1.647 -0.351; H 2.087 -1.393 -0.596; H 1.098 -2.324 0.509; H 0.673 -2.228 -1.200; C 0.311 0.901 1.731; H 1.227 1.499 1.688; H 0.435 0.210 2.571; H -0.497 1.593 1.992; C -0.407 1.138 -1.563; H -0.614 0.576 -2.480; H -1.261 1.800 -1.385; H 0.446 1.788 -1.789; C -3.089 -2.523 1.274; C -2.836 -2.836 -0.196; C -2.464 -1.477 -0.747; O -1.789 -0.806 0.342; C -1.994 -1.524 1.580; H -4.073 -2.068 1.406; H -3.030 -3.400 1.918; H -3.701 -3.262 -0.702; H -1.998 -3.527 -0.300; H -3.338 -0.880 -1.012; H -1.782 -1.510 -1.595; H -1.056 -2.014 1.847; H -2.247 -0.793 2.346"}}, {"species": "AlMe3", "name": "trimethylaluminium (TMA)", "formula": "C3H9Al", "spin": "singlet", "starts_relaxed": {"by the learned potential": 16, "by DFT, until clearly higher": 1}, "in_PBE0-D3(BJ)": {"bonds_to_the_centre": [{"ligand": "Me", "count": 3, "distances_Å": {"Al–C": 1.957}, "bond_order": 0.82, "relaxed_force_constant_N_per_m": 226, "ligand's_intrinsic_charge_e": -0.39}], "angles_degrees": {"C–Al–C": [119, 120, 121]}, "centre's_charge_e": {"intrinsic": 1.19, "Bader": 2.3}, "dipole_moment_D": 0.01, "highest_filled_level_eV": -7.54, "orbital_gap_eV": 7.11, "zero_point_energy_kJ_per_mol": 277.2, "entropy_at_298_K_J_per_mol_K": 356, "strongest_harmonic_infrared_bands_[cm⁻¹,km/mol]": [[710, 88], [755, 318], [1215, 91], [3097, 34], [3124, 45]], "atoms_Å": "Al 0.000 0.000 0.000; C -1.890 -0.506 -0.038; H -2.042 -1.444 0.507; H -2.235 -0.693 -1.060; H -2.550 0.240 0.410; C 0.627 1.535 1.042; H -0.177 2.063 1.559; H 1.144 2.259 0.404; H 1.358 1.224 1.796; C 1.309 -1.064 -0.994; H 1.976 -1.596 -0.306; H 0.851 -1.812 -1.645; H 1.955 -0.432 -1.612"}}, {"species": "THF", "name": "tetrahydrofuran", "formula": "C4H8O", "smiles": "C1CCOC1", "spin": "singlet"}], "run_times": ["search over shapes, conformers and spins, with the learned potential OrbMol-v2, 3 runs (13 to 26 atoms): 16 to 200 s each on 4 vCPUs (AMD EPYC).", "PBE0-D3(BJ) relaxations and vibrations, in the DFT code (26 atoms): 259 s on 8 vCPUs (AMD EPYC).", "single points in four functionals, with PBE0's charges and bond orders, in the DFT code (26 atoms): 140 s on 8 vCPUs (AMD EPYC).", "PBE0-D3(BJ) relaxations and vibrations, in the DFT code, 2 runs (13 atoms): 22 to 23 s each on 4 vCPUs (AMD EPYC).", "single points in four functionals, with PBE0's charges and bond orders, in the DFT code, 2 runs (13 atoms): 45 to 46 s each on 4 vCPUs (AMD EPYC).", "CCSD(T) in a triple-zeta basis, and MP2 in a quadruple-zeta one, in the DFT code (26 atoms): 436 s on 32 vCPUs (AMD EPYC).", "CCSD(T) in a triple-zeta basis, and MP2 in a quadruple-zeta one, in the DFT code, 2 runs (13 atoms): 12 to 18 s each on 16 vCPUs (AMD EPYC).", "PBE0-D3(BJ) single points of the two unrelaxed fragments, in the DFT code (13 atoms): 10 s on 8 vCPUs (AMD EPYC)."]}